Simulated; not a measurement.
{"formula": "Cr3Nb5Se20", "space_group": "Pm", "property": "orbital make-up of the electronic states", "method": {"name": "r²SCAN+rVV10, with Löwdin's projections of the states", "program": "our DFT code", "known_error": "In our tests on 61 crystals, our DFT code and VASP agreed within 0.05 eV on a centre and 1 point on a share nine times in ten, but another choice of orbitals often changes a share by 10 to 60% of itself, and typically moves a centre by 0.1 eV, or by 0.3 for an early metal's d and 0.7 for a metal's p."}, "notes": ["Our DFT code projects the states on free atoms' orbitals, made orthogonal by Löwdin's method, and our own script averages over energy, so counts and shares are approximate.", "A shell's centre is the mean energy of the middle 80% of its filled states, over all its element's atoms, and its marks are the means around their 10% and 90% points. Its count includes its share of the bonds, so a formally empty shell has one too.", "Energies are from the Fermi level, and states are counted down to −17 eV. A shell may have gaps between its marks, so its centre is a mean and needn't be a level. Weight in a distant band can pull a mark far out, and the centre too.", "Densities of states are of both spins, and are converged to about 5%, except beside narrow peaks and in dips. Those at the Fermi level are averaged over about 0.1 eV, so beside a steep edge they take in its tail.", "The rest of the states lies in shells that aren't named, such as most elements' outer s, or in no orbital, as between the atoms. Most metals' empty p shells aren't projected on, so their neighbours' counts and shares take in part of that weight.", "These states are calculated without spin–orbit coupling, which would split Se 4p.", "The remaining notes are on the crystal's structure and ground state.", "Without a U, r²SCAN+rVV10 can turn an insulating sulfide or selenide with moments into a metal, as r²SCAN did GaV₄S₈ in our tests, though most such metals had no gap in HSE06 either.", "r²SCAN+rVV10 can give a metal moments that are too large, or that the real one lacks, and can choose the wrong order."], "caution": "The crystal's structure or ground state is in some doubt; see the notes after the results.", "structure": {"cell": {"a": 9.266, "b": 3.529, "c": 18.837, "beta": 90.51}, "sites": [["Cr", "1a", 0, 0, 0], ["Cr", "1a", 0.4847, 0, 0.5072], ["Cr", "1b", 0.7496, 0.5, 0.6086], ["Nb", "1a", 0.0463, 0, 0.7324], ["Nb", "1a", 0.5203, 0, 0.2472], ["Nb", "1b", 0.1919, 0.5, 0.3798], ["Nb", "1b", 0.2293, 0.5, 0.1006], ["Nb", "1b", 0.7223, 0.5, 0.8705], ["Se", "1a", 0.0371, 0, 0.1336], ["Se", "1a", 0.0252, 0, 0.3125], ["Se", "1a", 0.0115, 0, 0.4377], ["Se", "1a", 0.4373, 0, 0.1057], ["Se", "1a", 0.4033, 0, 0.3793], ["Se", "1a", 0.5498, 0, 0.8045], ["Se", "1a", 0.5444, 0, 0.9293], ["Se", "1a", 0.5641, 0, 0.6338], ["Se", "1a", 0.9345, 0, 0.8702], ["Se", "1a", 0.9433, 0, 0.5964], ["Se", "1b", 0.1966, 0.5, 0.9725], ["Se", "1b", 0.2241, 0.5, 0.6728], ["Se", "1b", 0.216, 0.5, 0.7981], ["Se", "1b", 0.2901, 0.5, 0.5169], ["Se", "1b", 0.3068, 0.5, 0.244], ["Se", "1b", 0.6698, 0.5, 0.4822], ["Se", "1b", 0.7, 0.5, 0.1895], ["Se", "1b", 0.6902, 0.5, 0.3144], ["Se", "1b", 0.8346, 0.5, 0.7363], ["Se", "1b", 0.8125, 0.5, 0.0101]], "relaxed_in": "r²SCAN+rVV10", "starting_structure": "a calculated one from the Materials Project"}, "values": {"filled_shells": {"Cr 3d": {"electrons_per_atom": 4.8, "centre_eV": -2.44, "lower_mark_eV": -5.2, "upper_mark_eV": -1.0}, "Nb 4d": {"electrons_per_atom": 4.0, "centre_eV": null, "lower_mark_eV": null, "upper_mark_eV": -1.1}, "Se 4p": {"electrons_per_atom": 4.3, "centre_eV": -3.69, "lower_mark_eV": -6.0, "upper_mark_eV": -1.5}}, "states_at_the_fermi_level_per_eV_per_atom": 0.2, "mean_states_per_eV_per_atom_in_ranges_from_the_fermi_level": {"−1.5 to 0 eV": 0.35, "−0.3 to 0 eV": 0.22, "0 to 0.3 eV": 0.31, "0 to 1.5 eV": 0.53}, "shares_at_the_fermi_level_percent": {"Nb 4d": 51, "Se 4p": 40, "Cr 3d": 5, "the rest": 4}, "states_at_the_fermi_level_per_eV_per_atom_of_its_element": {"Cr 3d": 0.1, "Nb 4d": 0.58, "Se 4p": 0.12}}, "ground_state": {"method": "r²SCAN+rVV10", "program": "our DFT code", "energy_above_hull_meV_per_atom": 11, "magnetic_order": "ferromagnetic", "kind_of_order_is_decided_in_this_method": false}, "notes_on_the_results": {"notes": ["Part of Nb 4d lies far down, among the s bands, which pull its lower mark down to −9.4 eV, and can pull its centre too, which comes out at −3.65 eV, so neither is given as a value.", "Within 1.5 eV of the Fermi level the density of states, per eV and atom and averaged over about 0.1 eV, is highest (0.90) at +1.45 eV. Within 1.5 eV of the Fermi level it is lowest (0.20) at −0.45 eV.", "The remaining notes are on the crystal's structure and ground state.", "The magnetic order is undecided, since the lowest states are too close to rank with confidence."]}, "run_times": {"this_property": ["Our DFT code, r²SCAN+rVV10 single point with density of states, 2 runs (28 atoms, 532-point k-mesh for the density of states, spin-polarised): 15 min (120 k-points) and 32 min (270 k-points) on 16 vCPUs (AMD EPYC)."]}}